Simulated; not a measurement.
{"formula": "Cs2TlCuBr5", "space_group": "Cmc2_1", "property": "relaxed structure and formation energy", "method": {"name": "r²SCAN+U+rVV10 (U = 3 eV on Cu)", "program": "our DFT code", "known_error": "On oxides, oxysalts and halides of mono- and divalent Cu in our tests, each left out of the fit of its elements' energies, it missed measured formation enthalpies by 0.02 eV per atom on average. Its competing phases and elements may have used any of our builds. Put on one zero, their energies agreed within 0.13 meV per atom in nine of ten, but about one magnetic run in fifty ended in another state."}, "notes": ["The values with spin–orbit coupling rest on a further run, with no atom moved and the spins started along c. All the others leave it out. In our tests on six compounds, our DFT code and VASP differed by 0.01 eV per atom on average in the coupling's effect on the formation energy.", "The hull is built from a list of measured and predicted phases of these elements, in the same method. Most of those were relaxed by a learned potential and then loosely by DFT, which in a few left the potential's cell as it was.", "The energies of the metals with a U, and of O₂, F₂ and Cl₂, each have a shift that is fitted to measured formation enthalpies.", "A label such as Cs1 counts that element's sites, in the structure's order.", "The formation energy is relative to bcc Cs, hcp Tl, Cu's fitted energy and solid Br₂.", "Our list of phases has no other structure of this formula, so none was compared.", "Its gap is called direct or indirect in the zone of the magnetic cell, which is twice as large as the crystal's primitive cell and folds its bands.", "r²SCAN+U+rVV10 can choose the wrong magnetic order, or give one to a crystal that really has none."], "caution": "Some of these results are doubtful; see the notes after them.", "structure": {"cell": {"a": 4.461, "b": 19.55, "c": 14.842}, "sites": [["Cs", "4a", 0, 0.1172, 0], ["Cs", "4a", 0, 0.1352, 0.3577], ["Tl", "4a", 0, 0.1901, 0.6657], ["Cu", "4a", 0, 0.4497, 0.2867], ["Br", "4a", 0, 0.036, 0.7059], ["Br", "4a", 0, 0.3022, 0.0301], ["Br", "4a", 0, 0.323, 0.3133], ["Br", "4a", 0, 0.3382, 0.6774], ["Br", "4a", 0, 0.4911, 0.9268]], "relaxed_in": "r²SCAN+U+rVV10 (U = 3 eV on Cu)", "before_relaxation": {"source": "a calculated one from the Alexandria database", "space_group": "Cmc2_1", "cell": {"a": 4.57, "b": 21.092, "c": 15.456}, "sites": [["Cs", "4a", 0, 0.1236, 0], ["Cs", "4a", 0, 0.1293, 0.3553], ["Tl", "4a", 0, 0.2012, 0.6564], ["Cu", "4a", 0, 0.4358, 0.2928], ["Br", "4a", 0, 0.0463, 0.7254], ["Br", "4a", 0, 0.298, 0.0152], ["Br", "4a", 0, 0.3212, 0.3121], ["Br", "4a", 0, 0.3452, 0.6765], ["Br", "4a", 0, 0.4987, 0.9196]]}}, "values": {"formation_energy_eV_per_atom": -1.231, "energy_above_hull_meV_per_atom": 76, "band_gap_eV": 0.25, "gap_is_direct": true, "least_direct_gap_eV": 0.25, "density_g_per_cm3": 4.79, "volume_Å3_per_atom": 35.95, "magnetic_order": "antiferromagnetic", "kind_of_order_is_decided_in_this_method": true, "net_moment_μB_per_formula_unit": 0.0, "formation_energy_with_spin_orbit_eV_per_atom": -1.215, "band_gap_with_spin_orbit_eV": 0.23, "dimensions_of_bonding": 3, "is_polar": true, "nearest_neighbours_Å": {"Cu–Br": 2.38, "Tl–Br": 2.9, "Cs–Br": 3.48}, "neighbours": {"Cs1": "8 Br (7 at 3.50 to 3.74 and 1 at 4.28 Å) and 2 Cu at 4.09 Å [1 more Br at 4.64 Å]", "Cs2": "8 Br at 3.48 to 4.04 Å", "Tl": "6 Br at 2.90 to 3.14 Å [TlBr₆ octahedron, angles 78 to 100°]", "Cu": "4 Br (1 at 2.38, 1 at 2.51 and 2 at 2.55 Å) [CuBr₄ tetrahedron, angles 101 to 122°]", "Br1": "2 Cu at 2.55 Å (122° apart), 1 Tl at 3.07 Å and 2 Cs at 4.04 and 4.28 Å", "Br2": "2 Tl at 3.01 Å (96° apart) and 3 Cs (2 at 3.61 and 1 at 3.64 Å)", "Br3": "1 Cu at 2.51 Å, 2 Tl at 3.14 Å and 3 Cs (1 at 3.73 and 2 at 3.74 Å)", "Br4": "1 Tl at 2.90 Å and 4 Cs (2 at 3.52 and 2 at 3.56 Å)", "Br5": "1 Cu at 2.38 Å and 4 Cs (2 at 3.48 and 2 at 3.50 Å)"}, "shortest_distances_of_other_pairs_Å": {"Tl–Cu": 3.96}, "lowest_mixture_of_other_formulas": [{"formula": "Cs11Tl6Br29", "space_group": "C2", "share_of_atoms": 0.426, "formation_energy_eV_per_atom": -1.36, "structure_is_by_analogy": true}, {"formula": "Cs3Cu2Br5", "space_group": "Pnma", "share_of_atoms": 0.324, "formation_energy_eV_per_atom": -1.463, "structure_is_from": "the Materials Project"}, {"formula": "CsCu2Br3", "space_group": "Cmcm", "share_of_atoms": 0.139, "formation_energy_eV_per_atom": -1.062, "structure_is_from": "the Materials Project"}, {"formula": "TlBr", "space_group": "Pm-3m", "share_of_atoms": 0.111, "formation_energy_eV_per_atom": -0.954, "structure_is_from": "the Materials Project"}], "energy_above_that_mixture_meV_per_atom": 76}, "notes_on_the_results": {"notes": ["DFT reaches this structure both by itself and after a learned potential has taken the relaxation's first steps. No distortion of lower symmetry was looked for, except any that an order of spins or orbitals brings, so the crystal may be unstable against one.", "Through its 6 Br, Tl shares edges with 2 Tl and 2 Cu. Through its 4 Br, Cu shares edges with 2 Tl, and corners with 2 Cu (Cu–Br–Cu 122°). That count leaves out Cs.", "Occupations of the d shells' natural orbitals, out of 1 for each spin, with U = 3 eV on Cu: Cu, majority 1.00 × 2, 0.99 × 3 and minority 1.00, 0.99 × 2, 0.97, 0.93.", "Spin–orbit coupling changes the gap by at most a third, and on average narrows the direct gaps by under a third of the least one, so the bands are taken not to be inverted by it. Its band edges weren't searched for again with spin–orbit coupling, so its gap with that may be too wide.", "Where a spin is spread over several atoms, as here, the gap in r²SCAN+U+rVV10 was mostly from a tenth to nearly all of HSE06's in our tests."]}, "run_times": {"relaxation_and_ground_state": ["The learned potential PET-MAD, first guess at the structure, which DFT may not use (18 atoms): 17 s on 4 vCPUs (Intel Xeon).", "Our DFT code, r²SCAN+U+rVV10 single point, 20 runs (spin-polarised): from 12 s (18 atoms, 20 k-points) to 1.8 min (36 atoms, 24 k-points, light settings) on 16 vCPUs, summing to 15 min.", "Our DFT code, r²SCAN+U+rVV10 single point (18 atoms, 40 k-points, light settings): 42 s on 4 vCPUs (Intel Xeon).", "Our DFT code, r²SCAN+U+rVV10 search for the lowest filling of the orbitals, 2 runs (18 atoms, 5 k-points, spin-polarised, light settings): 94 s to 8.2 min each on 4 vCPUs (Intel Xeon).", "Our DFT code, r²SCAN+U+rVV10 relaxation, 7 runs (spin-polarised): from 11 s (18 atoms, 20 k-points, 2 steps) to 3.5 min (18 atoms, 81 k-points, 12 steps) on 16 vCPUs, summing to 9.2 min.", "Our DFT code, r²SCAN+U+rVV10 single point with band energies, 3 runs (36 atoms, spin-polarised): from 52 s (40 k-points, bands at 26 k-points) to 65 s (40 k-points, bands at 42 k-points) on 16 vCPUs, summing to 2.9 min.", "Our DFT code, r²SCAN+U+rVV10+SOC single point with band energies (36 atoms, 10 k-points, bands at 13 k-points): 2.5 min on 16 vCPUs (Intel Xeon).", "Together these used 8.6 vCPU-hours."]}}